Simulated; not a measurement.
{"formula": "Sr2Pt6GaGe", "space_group": "C2/m", "property": "optical response and colour of a metal", "method": {"name": "r²SCAN", "program": "dft", "known_error": "In our tests on 21 metals, its reflectance near 633 nm missed the measured one by 4 percentage points in the median, but by 19 to 28 in copper, TiN and AuAl₂, and in an earlier test by 38 in VN."}, "notes": ["The spectrum is that of independent particles, without local fields or spin–orbit coupling. The free electrons' damping isn't calculated, but taken as 0.1 eV. The transitions between bands are smeared by 0.1 eV, and their lifetimes, which would smooth peaks and dips, are left out.", "A reflectance is a flat surface's at normal incidence, and the colour is that of its mirror reflection in daylight. They and ε are means over polarisations. The film is free-standing and has that mean ε, and the sunlight is AM1.5G. The sphere is far smaller than the wavelength, and a value for a range is a mean over photon energy. The dip is the lowest clear local minimum from 390 to 750 nm, and its place is only rough.", "The lowest plasmon is taken as the first energy at which ε₁ rises through zero with an ε₂ under 2, or under 5 if that zero is sharp."], "structure": {"cell": {"a": 12.215, "b": 5.551, "c": 8.312, "beta": 131.96}, "sites": [["Sr", "4i", 0.255, 0, 0.8037], ["Pt", "4i", 0.2487, 0, 0.3803], ["Pt", "8j", 0.0201, 0.2465, 0.2756], ["Ga", "2a", 0, 0, 0], ["Ge", "2d", 0, 0.5, 0.5]], "relaxed_in": "r²SCAN", "starting_structure": "a calculated one from the Alexandria database"}, "values": {"unscreened_plasma_energy_of_free_electrons_eV": 3.21, "least_unscreened_plasma_energy_over_polarisations_eV": 2.5, "polarisation_of_plasmon_and_onset": "in the direction in which the crystal conducts best", "lowest_plasmon_eV": null, "interband_onset_eV": null, "reflectance_percent": {"450 nm": 52, "550 nm": 49, "633 nm": 51, "650 nm": 51}, "permittivity_at_633_nm": {"ε1": 1.6, "ε2": 19}, "dip_in_reflectance": {"wavelength_nm": 550, "reflectance_percent": 49}, "interband_ε2": {"0.5 eV": 58, "0.75 eV": 34, "1 eV": 27, "1.25 eV": 20, "1.5 eV": 20, "2 eV": 18, "3 eV": 15, "5 eV": 4.6}, "colour_CIELAB": {"L*": 76, "a*": 2, "b*": -2, "C*": 3}, "sunlight_absorbed_by_an_opaque_piece_percent": 45, "daylight_through_a_10_nm_film_percent": 26, "width_of_hyperbolic_range_eV": 0.0, "absorption_of_a_small_sphere_in_water_um2_per_um3": {"400 to 700 nm": 15, "700 to 1350 nm": 6.1}, "mean_interband_ε2_from_800_to_2500_nm": 29}, "ground_state": {"method": "r²SCAN", "program": "dft", "energy_above_hull_meV_per_atom": 92, "magnetic_order": "none"}, "notes_on_the_results": {"notes": ["The free electrons' plasma energy is 3.21 eV (3.7 along b, 3.3 at 24° from c and 2.5 at 66° from a). The plasmon is given for light polarised in the direction in which the crystal conducts best. That polarisation's ε₁ first rises through zero at 1.47 eV, but with an ε₂ of 19 that is too damped to count as a plasmon. That polarisation has no plasmon up to 24 eV.", "For light polarised in the direction in which the crystal conducts best, the ε₂ of the transitions between bands is already over 1 at 0.3 eV, the lowest energy that is looked at, so no onset is given.", "The absorption of a small sphere of it in water has no strong, clear peak between 0.5 and 5 eV, but rises to 83 μm² per μm³ by 5 eV. The sphere's plasmon needs ε₁ near −3.5 and a small ε₂.", "From 0.47 eV to 1.47 eV, ε₁ is negative for one polarisation and positive for another, and that is the widest of several such stretches. But to count as hyperbolic it has to be larger in size than ε₂ in both, and no such range is 0.05 eV wide. Within that stretch it comes nearest at 0.84 eV, where ε is −17 + 33i at 3° from a and 12 + 27i nearly perpendicular to the ab plane."]}, "run_times": {"this_property": ["r²SCAN single point with independent-particle optics (10 atoms, 288 k-points, 144-point k-mesh for the optics, 178 bands, k·p interpolation between the k-points): 43 s on 16 vCPUs (AMD EPYC)."]}}